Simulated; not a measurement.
{"formula": "YPt3P", "space_group": "P4mm", "property": "electric field gradients and quadrupole couplings", "method": {"name": "r²SCAN", "program": "our DFT code", "known_error": "In our tests on 74 crystals, 83 quadrupole couplings of various elements lay typically 10% from the measured ones, and within 25% four times in five, though small ones can be far off."}, "notes": ["The gradients are for atoms at rest. Vzz is the tensor's principal value of largest size. A site's number counts its element's sites in the structure's order.", "Spin–orbit coupling is left out, which can move the gradients at and beside Pt. In our tests it moved some heavy elements' by next to nothing, and Bi's in Bi₂Se₃ by over half."], "caution": "Some of these results are doubtful; see the notes after them.", "values": {"sites": {"Y": {"Vzz_1e21_V_per_m2": 3.23, "asymmetry": 0.0}, "Pt1": {"Vzz_1e21_V_per_m2": null}, "Pt2": {"Vzz_1e21_V_per_m2": null}, "P": {"Vzz_1e21_V_per_m2": -1.85, "asymmetry": 0.0, "Vzz_axis": "along c (towards a neighbouring Pt)"}}}, "structure": {"cell": {"a": 3.977, "c": 5.485}, "sites": [["Y", "1a", 0, 0, 0], ["Pt", "1b", 0.5, 0.5, 0.1596], ["Pt", "2c", 0.5, 0, 0.5193], ["P", "1b", 0.5, 0.5, 0.7526]], "relaxed_in": "r²SCAN", "starting_structure": "a calculated one, made by putting other elements into a structure from the Materials Project or the Crystallography Open Database and relaxing it with the learned potential PET-OMat"}, "ground_state": {"method": "r²SCAN", "program": "our DFT code", "energy_above_hull_meV_per_atom": 0, "magnetic_order": "none"}, "notes_on_the_results": {"notes": ["In 10²¹ V/m², Vzz comes out as −19.7 (asymmetry 0.00) at Pt1 and −2.07 (asymmetry 0.08) at Pt2. That isn't given as a value, since it's what is left of large parts that cancel, on which our codes have disagreed.", "By Löwdin's projections, P's p orbital along the axis of Vzz holds 1.22 electrons, and the two across it 1.21 each on average. These counts move charge from anions to cations, so they compare only between sites with like neighbours, and to about 0.03 electron. In our tests an imbalance of under 0.2 electron followed the gradient poorly.", "At Y, a coarser mesh of k-points may change the gradient by up to a quarter, or by 0.04 × 10²¹ V/m² where it is small.", "The remaining notes are on the crystal's structure and ground state.", "An estimate puts this formula's other structure higher. It rests on a stored DFT result in VASP's r²SCAN, shifted by a fit to the scale of our DFT code's r²SCAN. Only the shift depends on a structure that a learned potential relaxed."]}, "run_times": {"this_property": ["Our DFT code, r²SCAN single point with electric field gradients, 2 runs (5 atoms): 24 s (2,048 k-points) and 35 s (4,500 k-points) on 4 vCPUs (AMD EPYC).", "Our DFT code, r²SCAN single point (5 atoms, 972 k-points): 15 s on 4 vCPUs (AMD EPYC).", "Together these used 4.9 vCPU-minutes."]}}